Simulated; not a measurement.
{"series": "Core levels of the products of the adsorption of H2Se on bare silicides and aluminides", "what_changes": "the compound", "about": "These values are gathered from the members' own records, and the series may have further members that aren't given here. A pair of members is compared in the methods that have both. The methods disagree on it if two put it in opposite orders, each by more than any stated margin, and it's otherwise too close to tell if one is within that margin. Signs are counted likewise. A percentage is null where the mean size is within the margin. Agreement between methods doesn't show that they're right.", "quantities": [{"quantity": "Se 3d5/2 binding energy from the Fermi level, in eV", "methods_and_checks": ["Plane-wave PAW DFT in VASP 6.6.1, as the difference of total energies with and without a core hole, corrected on a surface for the hole's periodic images. Each functional takes the same structure, which r²SCAN+rVV10 in our DFT code relaxed, mostly from a learned potential's proposal. Each element's binding energies are tied to one measured line, so the functionals' agreement on their size shows little, and it's their changes between members that test them. The runs have a frozen core, and on our test molecules r²SCAN's 2p shifts of Al, Si, P and S were on average 6 to 7% larger than all-electron PySCF's, by up to 0.6 eV, and some metals' were off by as large a share or more. A small shift whose initial- and final-state parts nearly cancel can be off by a larger one. A member with unlike atoms of an element gives the sort that its note names. Unless the quantity names an element, that atom can be of another element from one member to the next, as the one that binds comes first. Outside metals each face has its own zero, its vacuum level, so a change of binding energy between faces includes that of their potentials, and spectra wouldn't show it as it stands. Members can differ in their site and coverage, and their own records have the known errors."], "members": [{"member": "bare C54-TiSi₂(001)", "note": "3d5/2 of Se in HSe, bonded to H, and to Si and Ti of the surface; its sort is unchecked against measurements", "r²SCAN": 54.85, "RPBE": 54.68, "PBEsol": 54.62}, {"member": "bare CoSi₂(111), ending in a Si–Co–Si trilayer", "note": "3d5/2 of Se in HSe, bonded to H, and to Si and Co of the surface; its sort is unchecked against measurements", "r²SCAN": 54.93, "RPBE": 54.81, "PBEsol": 54.75}, {"member": "bare NiSi(010), in the setting Pnma, whose b is the shortest axis", "note": "3d5/2 of Se, bonded to Si and 2 Ni of the surface; its sort is unchecked against measurements", "r²SCAN": 53.69, "RPBE": 53.64, "PBEsol": 53.63}, {"member": "bare NiAl(110)", "note": "3d5/2 of Se, bonded to 2 Ni and 2 Al of the surface; its sort is unchecked against measurements", "r²SCAN": 53.99, "RPBE": 53.94, "PBEsol": 53.92}], "agreement": {"margin": 0.1, "all methods": {"on_each_member's_sign": {"agree": 4, "disagree": 0}, "on_each_pair's_order": {"agree": 5, "disagree": 0, "too_close_to_tell": 1}}, "RPBE against r²SCAN": {"on_each_member's_sign": {"agree": 4, "disagree": 0}, "on_each_pair's_order": {"agree": 5, "disagree": 0, "too_close_to_tell": 1}, "mean_difference": -0.0975, "mean_absolute_difference_as_percent_of_the_mean_size": 0.2, "mean_absolute_difference_in_changes_between_members_as_percent_of_their_mean_size": 9.4}, "PBEsol against r²SCAN": {"on_each_member's_sign": {"agree": 4, "disagree": 0}, "on_each_pair's_order": {"agree": 5, "disagree": 0, "too_close_to_tell": 1}, "mean_difference": -0.135, "mean_absolute_difference_as_percent_of_the_mean_size": 0.2, "mean_absolute_difference_in_changes_between_members_as_percent_of_their_mean_size": 13.5}}}, {"quantity": "shift from free H2Se's Se bonded to 2 H, in eV", "methods_and_checks": ["Plane-wave PAW DFT in VASP 6.6.1, as the difference of total energies with and without a core hole, corrected on a surface for the hole's periodic images. Each functional takes the same structure, which r²SCAN+rVV10 in our DFT code relaxed, mostly from a learned potential's proposal. Each element's binding energies are tied to one measured line, so the functionals' agreement on their size shows little, and it's their changes between members that test them. The runs have a frozen core, and on our test molecules r²SCAN's 2p shifts of Al, Si, P and S were on average 6 to 7% larger than all-electron PySCF's, by up to 0.6 eV, and some metals' were off by as large a share or more. A small shift whose initial- and final-state parts nearly cancel can be off by a larger one. A member with unlike atoms of an element gives the sort that its note names. Unless the quantity names an element, that atom can be of another element from one member to the next, as the one that binds comes first. Outside metals each face has its own zero, its vacuum level, so a change of binding energy between faces includes that of their potentials, and spectra wouldn't show it as it stands. Members can differ in their site and coverage, and their own records have the known errors."], "members": [{"member": "bare C54-TiSi₂(001)", "note": "3d5/2 of Se in HSe, bonded to H, and to Si and Ti of the surface; counted from free H2Se's Se bonded to 2 H; its sort is unchecked against measurements", "r²SCAN": -3.86, "RPBE": -3.93, "PBEsol": -3.75}, {"member": "bare CoSi₂(111), ending in a Si–Co–Si trilayer", "note": "3d5/2 of Se in HSe, bonded to H, and to Si and Co of the surface; counted from free H2Se's Se bonded to 2 H; its sort is unchecked against measurements", "r²SCAN": -2.25, "RPBE": -2.4, "PBEsol": -2.26}, {"member": "bare NiSi(010), in the setting Pnma, whose b is the shortest axis", "note": "3d5/2 of Se, bonded to Si and 2 Ni of the surface; counted from free H2Se's Se bonded to 2 H; its sort is unchecked against measurements", "r²SCAN": -4.06, "RPBE": -4.09, "PBEsol": -3.85}, {"member": "bare NiAl(110)", "note": "3d5/2 of Se, bonded to 2 Ni and 2 Al of the surface; counted from free H2Se's Se bonded to 2 H; its sort is unchecked against measurements", "r²SCAN": -3.65, "RPBE": -3.72, "PBEsol": -3.48}], "agreement": {"margin": 0.1, "all methods": {"on_each_member's_sign": {"agree": 4, "disagree": 0}, "on_each_pair's_order": {"agree": 5, "disagree": 0, "too_close_to_tell": 1}}, "RPBE against r²SCAN": {"on_each_member's_sign": {"agree": 4, "disagree": 0}, "on_each_pair's_order": {"agree": 6, "disagree": 0}, "mean_difference": -0.08, "mean_absolute_difference_as_percent_of_the_mean_size": 2.3, "mean_absolute_difference_in_changes_between_members_as_percent_of_their_mean_size": 6.4}, "PBEsol against r²SCAN": {"on_each_member's_sign": {"agree": 4, "disagree": 0}, "on_each_pair's_order": {"agree": 5, "disagree": 0, "too_close_to_tell": 1}, "mean_difference": 0.12, "mean_absolute_difference_as_percent_of_the_mean_size": 3.6, "mean_absolute_difference_in_changes_between_members_as_percent_of_their_mean_size": 12.8}}}, {"quantity": "shift from the substrate's own line, of a surface atom that the species has changed, in eV", "methods_and_checks": ["Plane-wave PAW DFT in VASP 6.6.1, as the difference of total energies with and without a core hole, corrected on a surface for the hole's periodic images. Each functional takes the same structure, which r²SCAN+rVV10 in our DFT code relaxed, mostly from a learned potential's proposal. Each element's binding energies are tied to one measured line, so the functionals' agreement on their size shows little, and it's their changes between members that test them. The runs have a frozen core, and on our test molecules r²SCAN's 2p shifts of Al, Si, P and S were on average 6 to 7% larger than all-electron PySCF's, by up to 0.6 eV, and some metals' were off by as large a share or more. A small shift whose initial- and final-state parts nearly cancel can be off by a larger one. A member with unlike atoms of an element gives the sort that its note names. Unless the quantity names an element, that atom can be of another element from one member to the next, as the one that binds comes first. Outside metals each face has its own zero, its vacuum level, so a change of binding energy between faces includes that of their potentials, and spectra wouldn't show it as it stands. Members can differ in their site and coverage, and their own records have the known errors."], "members": [{"member": "bare C54-TiSi₂(001)", "note": "2p3/2 of surface Ti bonded to H and 8 Si, and to Se of the species; its sort is unchecked against measurements", "r²SCAN": 0.63, "RPBE": 0.57, "PBEsol": 0.57}, {"member": "bare CoSi₂(111), ending in a Si–Co–Si trilayer", "note": "2p3/2 of surface Co bonded to 7 Si, and to Se of the species; its sort is unchecked against measurements", "r²SCAN": -0.2, "RPBE": -0.21, "PBEsol": -0.19}, {"member": "bare NiSi(010), in the setting Pnma, whose b is the shortest axis", "note": "2p3/2 of surface Ni bonded to 5 Si, and to Se of the species; its sort is unchecked against measurements", "r²SCAN": -0.69, "RPBE": -0.66, "PBEsol": -0.65}, {"member": "bare NiAl(110)", "note": "2p3/2 of surface Ni bonded to H, 6 Al and 3 Ni, and to Se of the species; its sort is unchecked against measurements", "r²SCAN": -0.11, "RPBE": -0.1, "PBEsol": -0.09}], "agreement": {"margin": 0.1, "all methods": {"on_each_member's_sign": {"agree": 3, "disagree": 0, "too_close_to_tell": 1}, "on_each_pair's_order": {"agree": 5, "disagree": 0, "too_close_to_tell": 1}}, "RPBE against r²SCAN": {"on_each_member's_sign": {"agree": 3, "disagree": 0, "too_close_to_tell": 1}, "on_each_pair's_order": {"agree": 5, "disagree": 0, "too_close_to_tell": 1}, "mean_difference": -0.0075, "mean_absolute_difference_as_percent_of_the_mean_size": 6.7, "mean_absolute_difference_in_changes_between_members_as_percent_of_their_mean_size": 7.2}, "PBEsol against r²SCAN": {"on_each_member's_sign": {"agree": 3, "disagree": 0, "too_close_to_tell": 1}, "on_each_pair's_order": {"agree": 5, "disagree": 0, "too_close_to_tell": 1}, "mean_difference": 0.0025, "mean_absolute_difference_as_percent_of_the_mean_size": 8.0, "mean_absolute_difference_in_changes_between_members_as_percent_of_their_mean_size": 7.7}}}]}